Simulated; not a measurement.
{"formula": "Fe2Rh3Cu", "space_group": "P4/mmm", "property": "optical response and colour of a metal", "method": {"name": "r²SCAN", "program": "dft", "known_error": "In our tests on 21 metals, its reflectance near 633 nm missed the measured one by 4 percentage points in the median, but by 19 to 28 in copper, TiN and AuAl₂, and in an earlier test by 38 in VN."}, "notes": ["The spectrum is that of independent particles, without local fields or spin–orbit coupling. The free electrons' damping isn't calculated, but taken as 0.1 eV. The transitions between bands are smeared by 0.1 eV, and their lifetimes, which would smooth peaks and dips, are left out.", "A reflectance is a flat surface's at normal incidence, and the colour is that of its mirror reflection in daylight. They and ε are means over polarisations. The film is free-standing and has that mean ε, and the sunlight is AM1.5G. The sphere is far smaller than the wavelength, and a value for a range is a mean over photon energy.", "These are the figures of the magnetic order that is given, and can change much with that order. The plasma energy and colour can be far off if the moments are false.", "The lowest plasmon is taken as the first energy at which ε₁ rises through zero with an ε₂ under 2, or under 5 if that zero is sharp.", "The remaining notes are on the crystal's structure and ground state.", "r²SCAN puts the magnetic metals Cr, Fe and Co too low in energy beside many of their compounds, so one that has been made can seem unstable, most of all where that element is among its competing phases.", "r²SCAN can give a metal moments that are too large, or that the real one lacks, and can choose the wrong order."], "caution": "The crystal's structure or ground state is in some doubt; see the notes after the results.", "values": {"unscreened_plasma_energy_of_free_electrons_eV": 5.18, "least_unscreened_plasma_energy_over_polarisations_eV": 4.96, "polarisation_of_plasmon_and_onset": "none, as they are those of the mean ε", "lowest_plasmon_eV": null, "interband_onset_eV": null, "reflectance_percent": {"450 nm": 58, "550 nm": 63, "633 nm": 61, "650 nm": 62}, "permittivity_at_633_nm": {"ε1": 0.02, "ε2": 33}, "interband_ε2": {"0.5 eV": 14, "0.75 eV": 26, "1 eV": 23, "1.25 eV": 27, "1.5 eV": 39, "2 eV": 32, "3 eV": 20, "5 eV": 6.2}, "colour_CIELAB": {"L*": 83, "a*": -2, "b*": 3, "C*": 4}, "sunlight_absorbed_by_an_opaque_piece_percent": 39, "daylight_through_a_10_nm_film_percent": 14, "width_of_hyperbolic_range_eV": 0.0, "absorption_of_a_small_sphere_in_water_um2_per_um3": {"400 to 700 nm": 11, "700 to 1350 nm": 3.5}, "mean_interband_ε2_from_800_to_2500_nm": 26}, "structure": {"cell": {"a": 2.999, "c": 8.793}, "sites": [["Fe", "2g", 0, 0, 0.1734], ["Rh", "1c", 0.5, 0.5, 0], ["Rh", "2h", 0.5, 0.5, 0.3326], ["Cu", "1b", 0, 0, 0.5]], "relaxed_in": "r²SCAN", "starting_structure": "a calculated one from the Alexandria database"}, "ground_state": {"method": "r²SCAN", "program": "dft", "energy_above_hull_meV_per_atom": 8, "magnetic_order": "ferromagnetic"}, "notes_on_the_results": {"notes": ["The free electrons' plasma energy is 5.18 eV (5.3 across c and 5.0 along c). The mean ε₁ first rises through zero at 0.91 eV, but with an ε₂ of 28 that is too damped to count as a plasmon. The mean ε has no plasmon up to 24 eV.", "Up to 8 eV, the mean ε₂ of the transitions between bands has a local peak of 41 at 1.6 eV. It is already over 1 at 0.3 eV, the lowest energy that is looked at, so no onset is given.", "At 633 nm, by axis, ε is 0.38 + 33i across c and −0.69 + 32i along c.", "The absorption of a small sphere of it in water has no strong, clear peak between 0.5 and 5 eV, but rises to 82 μm² per μm³ by 5 eV. The sphere's plasmon needs ε₁ near −3.5 and a small ε₂.", "From 1.71 eV to 2.09 eV, ε₁ is negative for one polarisation and positive for another, and that is the widest of several such stretches. But to count as hyperbolic it has to be larger in size than ε₂ in both, and no such range is 0.05 eV wide. Within that stretch it comes nearest at 1.80 eV, where ε is 2.5 + 37i across c and −2.6 + 38i along c.", "The remaining notes are on the crystal's structure and ground state.", "The crystal's relaxation moved far from the starting structure.", "The ground state leaves out spin–orbit coupling, which is strong on Rh, and can change or remove the moments, and with them the order and any gap."]}, "run_times": {"this_property": ["r²SCAN single point with independent-particle optics (6 atoms, 1,152 k-points, 108 bands, k·p interpolation between the k-points, spin-polarised): 3.9 min on 4 vCPUs (Intel Xeon)."]}}